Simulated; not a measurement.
{"series": "Ions by the loss of X from Ga(NH3)X, in the gas", "what_changes": "the ligand X", "about": "These values are gathered from the members' own records, and the series may have further members that aren't given here. A pair of members is compared in the methods that have both. The methods disagree on it if two put it in opposite orders, each by more than any stated margin, and it's otherwise too close to tell if one is within that margin. Signs are counted likewise. A percentage is null where the mean size is within the margin. Agreement between methods doesn't show that they're right.", "quantities": [{"quantity": "the threshold at 0 K of dissociative attachment, with the electron on what is lost, in eV"}, {"quantity": "the threshold at 0 K of dissociative ionisation, in eV", "methods_and_checks": ["A threshold is the least energy that an electron has to bring for the parts at rest, with no barrier or resonance calculated, and a negative one means that the step gives out energy. Single points in PySCF, in a triple-zeta basis with diffuse functions (quadruple zeta for CCSD(T)), on ωB97X-D3(BJ) structures, with a shared spin–orbit shift and, unless the value is vertical, zero-point energy. A member may never have been made. Each ion has the lowest form that any start reached. Other isomers weren't searched for, and may lie lower. The check that follows covers only the members that are marked as within it. On 16 measured thresholds of dissociative ionisation (of halomethanes, three hydrides and three carbonyls), ωB97M-V is off by a mean of 0.25 eV (2.1%), which passes the limit of 3% that was set beforehand, as do its trends."], "members": [{"member": "e⁻ + GaH(NH3) → Ga(NH3)⁺ + H + 2 e⁻ (X = H)", "ωB97M-V": 7.77, "PBE0-D3(BJ)": 7.73, "r²SCAN-D4": 7.88, "B2GP-PLYP-D3(BJ)": 7.69, "CCSD(T)": 7.82}, {"member": "e⁻ + GaMe(NH3) → Ga(NH3)⁺ + CH3 + 2 e⁻ (X = Me)", "ωB97M-V": 7.57, "PBE0-D3(BJ)": 7.55, "r²SCAN-D4": 7.54, "B2GP-PLYP-D3(BJ)": 7.52, "CCSD(T)": 7.61}, {"member": "e⁻ + GaCl(NH3) → Ga(NH3)⁺ + Cl + 2 e⁻ (X = Cl)", "ωB97M-V": 9.74, "PBE0-D3(BJ)": 9.76, "r²SCAN-D4": 9.91, "B2GP-PLYP-D3(BJ)": 9.71, "CCSD(T)": 9.73}], "agreement": {"margin": 0.05, "all methods": {"on_each_member's_sign": {"agree": 3, "disagree": 0}, "on_each_pair's_order": {"agree": 3, "disagree": 0}}, "PBE0-D3(BJ) against ωB97M-V": {"on_each_member's_sign": {"agree": 3, "disagree": 0}, "on_each_pair's_order": {"agree": 3, "disagree": 0}, "mean_difference": -0.0133, "mean_absolute_difference_as_percent_of_the_mean_size": 0.3, "mean_absolute_difference_in_changes_between_members_as_percent_of_their_mean_size": 2.8}, "r²SCAN-D4 against ωB97M-V": {"on_each_member's_sign": {"agree": 3, "disagree": 0}, "on_each_pair's_order": {"agree": 3, "disagree": 0}, "mean_difference": 0.0833, "mean_absolute_difference_as_percent_of_the_mean_size": 1.2, "mean_absolute_difference_in_changes_between_members_as_percent_of_their_mean_size": 9.2}, "B2GP-PLYP-D3(BJ) against ωB97M-V": {"on_each_member's_sign": {"agree": 3, "disagree": 0}, "on_each_pair's_order": {"agree": 3, "disagree": 0}, "mean_difference": -0.0533, "mean_absolute_difference_as_percent_of_the_mean_size": 0.6, "mean_absolute_difference_in_changes_between_members_as_percent_of_their_mean_size": 2.3}, "CCSD(T) against ωB97M-V": {"on_each_member's_sign": {"agree": 3, "disagree": 0}, "on_each_pair's_order": {"agree": 3, "disagree": 0}, "mean_difference": 0.0267, "mean_absolute_difference_as_percent_of_the_mean_size": 0.4, "mean_absolute_difference_in_changes_between_members_as_percent_of_their_mean_size": 2.8}}}, {"quantity": "the threshold at 0 K of dissociative attachment, with the electron on what remains, in eV"}]}